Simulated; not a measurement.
{"formula": "LaFeSn", "space_group": "P4/nmm", "property": "relaxed structure and formation energy", "method": {"name": "r²SCAN", "program": "dft", "known_error": "On magnetic metals in our tests, it missed measured formation enthalpies by 0.08 eV per atom and volumes by 2% on average. Its competing phases and elements may have used any of our builds. Put on one zero, their energies agreed within 0.13 meV per atom in nine of ten, but about one magnetic run in fifty ended in another state."}, "notes": ["The values with spin–orbit coupling rest on a further run, with no atom moved and the spins started along c. All the others leave it out.", "The hull is built from a list of measured and predicted phases of these elements, in the same method. Most of those were relaxed by a learned potential and then loosely by DFT, which in a few left the potential's cell as it was.", "In our tests the cohesive energies of 22 transition metals missed by 0.4 eV per atom on average, and a compound carries its elements' errors in proportion.", "The states at the Fermi level are averaged over about 0.1 eV.", "The formation energy is relative to double hcp La, ferromagnetic bcc Fe and grey Sn.", "Our list of phases has no other structure of this formula, so none was compared.", "r²SCAN puts the magnetic metals Cr, Fe and Co too low in energy beside many of their compounds, so one that has been made can seem unstable, most of all where that element is among its competing phases. In our tests, the formation energies of CoSb, Co₂P, Zr₂Co, HfCo₂, FeGe, FeSi and Cr₃Si lay about 0.1 to 0.2 eV per atom above measured ones, but those of Pt's alloys with Cr or Fe (CrPt₃, FePt, FePt₃ and Fe₃Pt) lay about as far below. r²SCAN puts grey tin, the reference for Sn, about 0.1 eV per atom too far below white tin, the metal (against the real difference in Mehl et al., arXiv:2010.07168). So a metal's formation energy can be about 0.1 eV too high for each Sn atom, as our fit to measured intermetallics also finds, with a wide scatter. That changes its energy above the hull only where elemental Sn is a competing phase.", "r²SCAN can give a metal moments that are too large, or that the real one lacks, and can choose the wrong order."], "caution": "Some of these results are doubtful; see the notes after them.", "values": {"formation_energy_eV_per_atom": -0.381, "energy_above_hull_meV_per_atom": 232, "cohesive_energy_eV_per_atom": 4.33, "band_gap_eV": 0.0, "states_at_fermi_level_per_eV_per_atom": 0.52, "unenhanced_sommerfeld_coefficient_mJ_per_K2_per_mol_of_atoms": 1.22, "density_g_per_cm3": 6.8, "volume_Å3_per_atom": 25.5, "magnetic_order": "antiferromagnetic", "kind_of_order_is_decided_in_this_method": true, "net_moment_μB_per_formula_unit": 0.0, "formation_energy_with_spin_orbit_eV_per_atom": -0.383, "band_gap_with_spin_orbit_eV": 0.0, "states_at_fermi_level_with_spin_orbit_per_eV_per_atom": 0.52, "dimensions_of_bonding": 3, "is_polar": false, "nearest_neighbours_Å": {"Fe–Sn": 2.75, "La–Fe": 3.16}, "neighbours": {"La": "4 Fe at 3.16 Å and 5 Sn (4 at 3.35 and 1 at 3.49 Å) [1 more Sn at 3.63 Å]", "Fe": "4 Sn at 2.75 Å, 4 La at 3.16 Å and 4 Fe at 3.28 Å", "Sn": "4 Fe at 2.75 Å and 5 La (4 at 3.35 and 1 at 3.49 Å) [1 more La at 3.63 Å]"}, "lowest_mixture_of_other_formulas": [{"formula": "LaSn", "space_group": "Cmcm", "share_of_atoms": 0.667, "formation_energy_eV_per_atom": -0.919, "structure_is_from": "the Materials Project"}, {"formula": "Fe", "share_of_atoms": 0.333}], "energy_above_that_mixture_meV_per_atom": 232}, "structure": {"origin_choice": 2, "cell": {"a": 4.638, "c": 7.113}, "sites": [["La", "2c", 0.25, 0.25, 0.3025], ["Fe", "2a", 0.75, 0.25, 0], ["Sn", "2c", 0.25, 0.25, 0.7928]], "relaxed_in": "r²SCAN", "before_relaxation": {"source": "a guess, made by putting other elements into a known structure and scaling its cell", "space_group": "P4/nmm", "origin_choice": 2, "cell": {"a": 4.323, "c": 7.628}, "sites": [["La", "2c", 0.25, 0.25, 0.3119], ["Fe", "2a", 0.75, 0.25, 0], ["Sn", "2c", 0.25, 0.25, 0.8343]]}}, "notes_on_the_results": {"notes": ["DFT reaches this structure both by itself and after a learned potential has taken the relaxation's first steps. No distortion of lower symmetry was looked for, except any that an order of spins or orbitals brings, so the crystal may be unstable against one.", "In its magnetic order, a distortion strains the crystal by up to 1.6% and shifts atoms by up to 0.06 Å, which is averaged out in the structure that is given."]}, "run_times": {"relaxation_and_ground_state": ["The learned potential PET-OMat, first guess at the structure, which DFT may not use (6 atoms): 9 s on 4 vCPUs (AMD EPYC).", "r²SCAN single point, 18 runs: from 8 s (6 atoms, 216 k-points, light settings) to 44 s (6 atoms, 576 k-points, spin-polarised) on 4 vCPUs (AMD EPYC), summing to 6.3 min.", "r²SCAN single point, 19 runs (spin-polarised): from 12 s (12 atoms, 108 k-points, light settings) to 2.3 min (24 atoms, 192 k-points) on 16 vCPUs (AMD EPYC), summing to 9.3 min.", "r²SCAN relaxation, 11 runs (spin-polarised): from 10 s (6 atoms, 256 k-points, 3 steps) to 2.5 min (24 atoms, 60 k-points, 9 steps) on 16 vCPUs (AMD EPYC), summing to 6.8 min.", "r²SCAN relaxation (6 atoms, 100 k-points, spin-polarised, 5 steps): 22 s on 4 vCPUs (AMD EPYC).", "r²SCAN single point, 10 runs (spin-polarised, light settings): from 28 s (12 atoms, 128 k-points) to 77 s (12 atoms, 108 k-points) on 4 vCPUs (AMD EPYC), summing to 8.4 min.", "r²SCAN single point, 6 runs (12 atoms, 288 k-points, spin-polarised): 31 s to 4.3 min each on 16 vCPUs (AMD EPYC), summing to 12 min.", "r²SCAN relaxation, 4 runs (12 atoms, spin-polarised): from 86 s (147 k-points, 6 steps) to 8.4 min (120 k-points, 8 steps) on 16 vCPUs (AMD EPYC), summing to 18 min.", "r²SCAN single point with band energies (12 atoms, 288 k-points, bands at 234 k-points, spin-polarised): 60 s on 16 vCPUs (AMD EPYC).", "r²SCAN single point with density of states (12 atoms, 72 k-points, 576-point k-mesh for the density of states, spin-polarised): 27 s on 16 vCPUs (AMD EPYC).", "r²SCAN+SOC single point with density of states (12 atoms, 72 k-points, 576-point k-mesh for the density of states): 2.1 min on 16 vCPUs (AMD EPYC).", "Together these used 14 vCPU-hours."]}}